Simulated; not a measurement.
{"formula": "Cs3Ag2Cl2F5", "space_group": "I4/mmm", "property": "magnetic ordering temperature, exchange couplings and magnons", "method": {"name": "r²SCAN linear response, with a classical Monte Carlo", "program": "The DFT code and UppASD 6.0.2"}, "notes": ["These values belong to the calculated collinear order, which may well not be the real one, and another order would have others.", "The spins are turned slightly, with all the electrons free to relax, and the energy is mapped on E = −Σ J e·e over pairs of unit vectors, so a positive J favours parallel spins.", "The model leaves out anisotropy, which can hold a collinear order against a small gain.", "The Curie–Weiss temperature is much rougher than an ordering temperature, and can have the wrong sign where couplings compete.", "A coupling's neighbours are the number of such pairs that an atom of its first site has, on average.", "An element's sites are numbered as they come in the structure.", "The remaining notes are on the crystal's structure and ground state.", "Without a U, r²SCAN can turn an insulating oxide or halide with moments into a metal.", "r²SCAN can give a metal moments that are too large, or that the real one lacks, and can choose the wrong order."], "caution": "Some of these results are doubtful; see the notes after them.", "structure": {"cell": {"a": 4.672, "c": 24.508}, "sites": [["Cs", "2a", 0, 0, 0], ["Cs", "4e", 0, 0, 0.1654], ["Ag", "4e", 0, 0, 0.4131], ["Cl", "4e", 0, 0, 0.3126], ["F", "2b", 0, 0, 0.5], ["F", "8g", 0, 0.5, 0.0849]], "relaxed_in": "r²SCAN", "starting_structure": "a calculated one from the Alexandria database"}, "values": {"neel_temperature_K": null, "mean_field_temperature_K": 280, "curie_weiss_temperature_K": 22, "model_keeps_the_order": false, "magnon_bandwidth_meV": null, "mean_spins_with_what_they_induce_μB": {"Ag": 0.72}, "chief_couplings": [{"pair": "Ag–Ag", "distance_Å": 4.26, "neighbours": 1, "spins": "opposed", "J_meV": -30.7}, {"pair": "Ag–Ag", "distance_Å": 4.67, "neighbours": 4, "spins": "parallel", "J_meV": 11.4}, {"pair": "Ag–Ag", "distance_Å": 6.32, "neighbours": 4, "spins": "opposed", "J_meV": -1.7}, {"pair": "Ag–Ag", "distance_Å": 6.61, "neighbours": 4, "spins": "parallel", "J_meV": 1.0}, {"pair": "Ag–Ag", "distance_Å": 7.86, "neighbours": 4, "spins": "opposed", "J_meV": 0.5}, {"pair": "Ag–Ag", "distance_Å": 8.65, "neighbours": 4, "spins": "opposed", "J_meV": 0.02}, {"pair": "Ag–Ag", "distance_Å": 9.34, "neighbours": 4, "spins": "parallel", "J_meV": -1.8}]}, "ground_state": {"method": "r²SCAN", "program": "dft", "energy_above_hull_meV_per_atom": 40, "magnetic_order": "antiferromagnetic"}, "notes_on_the_results": {"notes": ["An oxide or a halide without a gap is often a false metal, whose couplings can be far from the real crystal's.", "In this calculation it is a metal. The moments on Cl (0.12 μB) and F2 (0.11 μB) count as induced, and not as spins. Induced moments are by Hirshfeld's partitioning. Divalent silver is like divalent copper, for which KCuF₃ came out over four times too warm, and it has hardly been tested here.", "All of one atom's couplings add up to: Ag +72.3 meV. In such a sum each counts as positive where it favours this order. The model fades them out between 12 and 24 Å, and each sum is of the faded ones, though the chief couplings are given whole. In the model, parallel spins lie 33 meV per spin above this order, with the structure held.", "Cooled in UppASD, the model ends in a spiral or canted state, 0.14 meV per spin below this order. That gain is 0.4% of the cooled state's energy. In that state the Ag–Ag pairs at 4.67 Å that are parallel in this order have a mean cosine of +0.94, and the Ag–Ag pairs at 9.34 Å that are parallel in this order have a mean cosine of +0.77.", "In a classical Monte Carlo (UppASD) the cooled state orders at 33 K, against 280 K in mean field. Since that state isn't the collinear order that was calculated, only the mean-field figure, which is nearly the same for both, is given as a value. Many other orders have almost the same energy, and the order in which the simulated sample began may only be frozen in, so the Monte Carlo's figure is an upper bound.", "The response is on a k-mesh of 392 points, with a smearing of 0.1 eV.", "A metal's distant couplings converge slowly. In our test on 142 metals of up to 16 atoms, by the force theorem, a k-mesh 1.5 times as fine, with the couplings faded out by 36 Å, changed the mean-field temperature by a median 1%. It changed those stiffnesses and magnon speeds that we would give as values by a median 3%, and one in ten by over 14%, and it reversed the order's stability against small turns in 9 of the metals."]}, "run_times": {"this_property": ["r²SCAN single point (12 atoms, 64 k-points, spin-polarised, light settings): 24 s on 4 vCPUs (Intel Xeon).", "r²SCAN single point with exchange couplings (12 atoms, 392 k-points, spin-polarised): 12 min on 8 vCPUs (Intel Xeon).", "UppASD, classical Heisenberg Monte Carlo temperature scan with the model's ground state (2 spins and 430 couplings per cell, supercells of some thousands of spins): 69 min on 2 vCPUs (AMD EPYC).", "Together these used 3.9 vCPU-hours."]}}